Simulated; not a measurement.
{"formula": "Sc5Ir4Al", "space_group": "P4/mmm", "property": "Mössbauer parameters", "of": {"nucleus": "193Ir"}, "method": {"name": "r²SCAN", "program": "our DFT code", "known_error": "In our tests its isomer shifts missed 7 measured ones by 0.12 mm/s on average, of a range of 2.5, but none was in an alloy."}, "notes": ["The parameters are for atoms at rest. They are calculated with harder PAW data than usual. Velocities are for the γ ray of 73 keV. The splitting has the sign of eQVzz, for the ground level's tabulated quadrupole moment Q of +751 mb (Stone, IAEA, INDC(NDS)-0833, 2021). A site's number counts its element's sites in the structure's order.", "The hyperfine field rests on the calculated magnetic order, leaves out its orbital and dipolar parts, which can be as large, and isn't given as a value. It has hardly been tested at this nucleus, and may be several times off.", "The isomer shift is against Ir metal, from the density at the nucleus by a straight line that is fitted to the measured shifts of 7 sites. So few sites make the known error itself unsure, and five of them are complex ions, which we calculated in salts of our own choice. We have compared this nucleus's splitting with measurement in only one oxide, where they agreed.", "Spin–orbit coupling is left out, which can move the gradients at and beside Ir. In our tests it moved some heavy elements' by next to nothing, and Bi's in Bi₂Se₃ by over half.", "In our repeats, our DFT code's and VASP's largest splittings of this nucleus differed by over a quarter in 8 of 34 crystals."], "caution": "Some of these results are doubtful; see the notes after them.", "values": {"sites": {"Ir1": {"isomer_shift_mm_per_s": 1.07, "contact_hyperfine_field_T": null}, "Ir2": {"isomer_shift_mm_per_s": 1.23, "contact_hyperfine_field_T": null}}, "mean_isomer_shift_mm_per_s": 1.15}, "structure": {"cell": {"a": 3.236, "c": 16.301}, "sites": [["Sc", "1a", 0, 0, 0], ["Sc", "2g", 0, 0, 0.1959], ["Sc", "2g", 0, 0, 0.3906], ["Ir", "2h", 0.5, 0.5, 0.0984], ["Ir", "2h", 0.5, 0.5, 0.2964], ["Al", "1d", 0.5, 0.5, 0.5]], "relaxed_in": "r²SCAN", "starting_structure": "a calculated one from the Alexandria database"}, "ground_state": {"method": "r²SCAN", "program": "our DFT code", "energy_above_hull_meV_per_atom": 37, "magnetic_order": "ferromagnetic", "kind_of_order_is_decided_in_this_method": false}, "notes_on_the_results": {"notes": ["The run for the nuclei lost most of the crystal's weak moments, so its values aren't those of the magnetic state.", "At Ir1 the calculation gives a contact hyperfine field of zero.", "At Ir2, a coarser mesh of k-points changes the quadrupole splitting by 0.03 mm/s.", "At Ir2 the calculation gives a contact hyperfine field of +0.1 T, counted as positive along the crystal's net spin moment.", "By Löwdin's projections, Ir1's d orbitals hold 8.12 electrons, and dxy + dx²−y² − (dxz + dyz)/2 − dz² is −0.01, with z along the axis of Vzz; Ir2's d orbitals hold 8.10 electrons, and dxy + dx²−y² − (dxz + dyz)/2 − dz² is 0.00, with z along the axis of Vzz. These counts move charge from anions to cations, so they compare only between sites with like neighbours, and to about 0.03 electron. A positive imbalance makes Vzz more positive, but uneven p orbitals, which aren't counted, often outweigh it.", "The remaining notes are on the crystal's structure and ground state.", "The magnetic order is undecided, since no order with opposed spins was tried. DFT often gives a metal weak moments that the real one lacks, so this one's may not be real."]}, "run_times": {"this_property": ["Our DFT code, r²SCAN single point with electric field gradients, 2 runs (10 atoms, spin-polarised, 800 eV cutoff): 2.9 min (1,176 k-points) and 5.1 min (2,352 k-points) on 16 vCPUs (AMD EPYC).", "Our DFT code, r²SCAN single point (10 atoms, 484 k-points, spin-polarised): 78 s on 4 vCPUs (AMD EPYC).", "Together these used 2.2 vCPU-hours."]}}